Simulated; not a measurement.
{"material": "amorphous SiO₂/largely crystalline HfO₂ with an oxide layer of 75% Lu and 25% Nb", "family": "dipole layers between amorphous silica and largely crystalline hafnia", "design": {"dopant": "Lu", "codopant": "Nb", "share": 25}, "added_cations_1e14_per_cm2": {"Lu": 5.44, "Nb": 1.81}, "method": "Learned potentials made this structure. NEP89 quenched the two films, and PET-MAD relaxed them, and then, with every mass set to 25 u, melted the middle of the stack at 5000 K, held it at 3200 K for 4.5 ps, cooled it to 1400 K in 9 ps and then to 100 K, and relaxed it. r²SCAN at 500 eV (PAW, Γ point, dipole correction) then relaxed it for up to 12 steps, towards 0.12 eV/Å. Atoms tagged 0 stayed where the potentials put them, and those tagged 2 moved as one body. The undoped stacks' and crystalline oxides' values were calculated beforehand in the DFT code, with the same PAW files. A threshold shift is the vacuum step of a blank, which is the same stack with a layer of HfO₂, less this stack's.", "check_against_measurements": "This method missed its check: for six elements, differences between mean shifts were 0.32 V off, where 0.25 was allowed and predicting no change gives 0.44. That supports a large change's direction, and not its size. The other quantities are unchecked. No measured shift was compared for Lu. No measured shift was compared for Nb.", "limits": "There is no silicon channel, gate metal or fixed charge, and the layer was put at the interface by hand. The potentials have no explicit long-range electrostatics. PET-MAD's energies favour large dipoles more than r²SCAN's do, so it probably exaggerates differences between layers. The slab's free faces can set its gap. The melt's height is fixed by an assumed volume for each oxide, which the added thickness mostly repeats.", "note": "This is one small glass. Its step scatters from glass to glass by 0.6 to 1.2 V, depending on the layer, so only the mean of many is a prediction. A state's shares are as the DFT code divides it among the atoms, and another division would give other shares.", "zero_of_the_shifts": "The blank only adds HfO₂ to HfO₂, which should shift nothing, yet its vacuum step lies 0.26 ± 0.05 V from that of the stack with no layer, for an unknown cause. So the zero of these shifts is unsure by about that much, and those from the blank were mostly more negative than the measured ones. This layer's mean shift is negative from the blank and positive from the stack with no layer, so the calculation doesn't show which way it moves a threshold.", "threshold_shift_of_all_cells_V": {"mean": -0.088, "standard_error": 0.078, "cells": 126, "mean_from_the_stack_with_no_layer": 0.186}, "r2SCAN": {"vacuum_step_hafnia_less_silica_eV": -1.601, "slab_gap_eV": 3.418, "highest_filled_state_shares": {"O": 0.9, "Si": 0.02, "Hf": 0.0, "Lu": 0.08, "Nb": 0.0}, "lowest_empty_state_shares": {"O": 0.34, "Si": 0.0, "Hf": 0.07, "Lu": 0.02, "Nb": 0.57}, "threshold_shift_V": 0.853, "largest_force_left_eV_per_angstrom": 1.01, "dopants": {"Lu": {"effective_coordination_number": 4.67, "oxygen_bond_angstrom": 2.164, "share_of_its_oxygens_on_Si": 0.54, "share_of_its_oxygens_on_Hf": 0.46}, "Nb": {"effective_coordination_number": 5.03, "oxygen_bond_angstrom": 1.943, "share_of_its_oxygens_on_Si": 0.0, "share_of_its_oxygens_on_Hf": 0.82}}, "Si_O_Si_bridges": 41, "oxygens_on_one_Si": 14, "O_O_bonds": 0}, "structure_from_the_learned_potentials": {"cell_angstrom": [10.5, 10.5, 29.0], "elements": "O Si Si O Si Si O O O O O O O O Si Si O Si O O Si O Si O O O O O O O O O Si Si Si Si O Si O O O O O O O O O Si Si Si O O Si O Si Si Si O O Si O Si O O O O O O O O Si O O O O Hf O Hf Hf O O Hf O O Hf O O O O O O O O O Hf O O O O Hf Hf O Hf Hf Hf O O Hf O Hf O O Hf Hf Hf O Hf O Hf Hf O Hf O O O O O O O O O O O O Hf O O Hf O O Hf Hf O O O O O O Lu Lu O Lu Lu Lu O O Nb O O O Nb O O O Lu O", "tags": "0011110101001001111010101000011110000011100111111000010001011110000010012121122121112112222211121212122112222122222112121111111221211112222112121111111111111111111111", "positions_angstrom": [[3.792, 8.636, 7.64], [7.759, 6.128, 5.907], [9.804, 1.141, 9.452], [6.351, 8.792, 12.04], [10.425, 8.806, 8.869], [1.606, 10.171, 10.828], [2.529, 9.743, 5.711], [4.193, 4.947, 9.813], [0.84, 8.974, 7.514], [9.663, 7.396, 8.865], [9.82, 1.981, 8.042], [0.315, 0.647, 6.022], [0.922, 8.846, 10.146], [5.934, 2.507, 5.616], [5.158, 8.145, 8.381], [7.065, 10.222, 11.702], [7.806, 4.066, 11.964], [3.174, 1.18, 9.034], [6.354, 0.761, 12.776], [5.305, 6.587, 7.999], [6.226, 1.181, 14.324], [7.894, 6.068, 7.518], [4.283, 3.418, 10.41], [7.062, 10.428, 5.571], [5.764, 2.767, 10.008], [6.581, 5.103, 5.459], [7.075, 1.338, 7.768], [5.059, 8.904, 5.333], [7.426, 7.683, 5.498], [5.083, 8.111, 9.979], [4.16, 7.354, 12.427], [6.586, 0.29, 10.199], [8.008, 5.624, 11.381], [0.003, 4.905, 6.046], [1.467, 10.311, 6.795], [2.9, 5.617, 5.84], [6.392, 8.9, 7.638], [5.436, 4.038, 5.924], [4.207, 3.54, 11.997], [6.424, 6.18, 11.524], [8.837, 2.015, 10.447], [0.161, 3.307, 5.892], [8.515, 2.015, 5.72], [8.96, 6.457, 12.37], [1.772, 9.864, 12.377], [0.669, 0.946, 10.342], [3.021, 2.615, 9.78], [9.129, 2.918, 11.789], [6.091, 1.416, 9.102], [7.073, 1.446, 6.15], [10.377, 5.223, 7.644], [4.625, 1.343, 8.348], [3.629, 8.592, 6.004], [8.557, 5.329, 9.886], [6.535, 8.962, 5.999], [9.963, 1.967, 6.422], [4.356, 5.309, 8.264], [0.855, 8.998, 14.843], [9.2, 5.596, 5.324], [0.868, 10.203, 15.891], [3.061, 10.5, 10.142], [5.419, 7.61, 11.497], [9.423, 10.104, 8.994], [1.372, 5.433, 5.372], [4.016, 4.548, 5.253], [2.956, 5.472, 7.465], [5.168, 4.098, 7.539], [2.117, 0.875, 7.869], [7.404, 0.524, 15.242], [3.246, 7.139, 5.432], [9.157, 5.873, 8.497], [8.61, 9.892, 12.008], [4.265, 7.555, 23.747], [0.076, 6.624, 16.631], [0.767, 10.369, 23.702], [4.441, 7.803, 17.641], [4.323, 9.38, 20.086], [0.767, 3.749, 22.212], [4.267, 9.001, 22.225], [4.407, 6.739, 19.529], [6.019, 5.164, 21.731], [3.57, 1.282, 16.534], [3.432, 7.354, 15.949], [2.577, 7.94, 18.592], [4.266, 3.748, 22.215], [6.267, 3.811, 18.349], [9.53, 4.477, 14.919], [6.019, 10.414, 21.741], [0.766, 5.115, 23.687], [7.764, 10.368, 23.702], [7.769, 5.116, 23.688], [2.517, 5.163, 21.732], [7.654, 6.267, 19.438], [5.131, 5.856, 17.323], [2.592, 10.04, 19.258], [7.764, 2.311, 23.743], [5.984, 1.549, 19.325], [7.764, 7.556, 23.746], [1.293, 9.742, 17.416], [6.016, 6.411, 23.317], [3.454, 5.309, 15.996], [4.265, 2.309, 23.746], [0.767, 9.003, 22.228], [0.777, 2.763, 18.552], [6.085, 10.083, 19.34], [2.517, 2.634, 21.93], [9.517, 7.888, 21.936], [7.766, 9.002, 22.226], [9.515, 10.415, 21.746], [5.838, 5.352, 19.545], [6.016, 7.888, 21.934], [2.516, 10.415, 21.743], [9.516, 6.41, 23.318], [9.515, 1.167, 23.326], [2.516, 6.41, 23.317], [1.706, 4.992, 14.967], [9.362, 5.397, 19.697], [0.766, 2.311, 23.742], [9.376, 10.202, 19.545], [6.016, 1.164, 23.324], [9.832, 0.248, 16.018], [8.047, 9.484, 16.455], [4.838, 0.836, 15.085], [9.73, 1.682, 19.162], [0.938, 4.016, 20.095], [4.078, 3.238, 16.474], [9.33, 8.811, 18.021], [9.516, 2.636, 21.932], [4.27, 10.367, 23.699], [0.531, 6.566, 19.581], [4.268, 5.114, 23.688], [2.191, 4.98, 17.744], [9.832, 4.397, 18.034], [7.831, 0.404, 18.234], [2.612, 5.602, 19.66], [9.517, 5.163, 21.73], [6.015, 2.635, 21.931], [7.765, 3.75, 22.213], [2.517, 7.889, 21.935], [4.106, 4.251, 20.073], [0.61, 7.867, 18.037], [2.516, 1.166, 23.325], [7.724, 9.26, 20.176], [0.766, 7.555, 23.746], [6.492, 2.815, 14.398], [8.462, 8.343, 15.009], [8.057, 3.674, 20.097], [6.275, 8.797, 17.622], [5.766, 4.335, 12.957], [2.527, 8.278, 13.523], [0.72, 9.378, 19.961], [6.093, 3.97, 16.261], [0.22, 5.251, 13.136], [9.11, 2.104, 15.202], [7.86, 2.75, 16.855], [4.046, 10.147, 17.708], [7.565, 2.408, 18.692], [9.153, 2.104, 13.159], [1.989, 0.81, 15.506], [0.535, 2.845, 16.538], [0.249, 4.783, 16.267], [5.016, 5.116, 14.735], [2.336, 1.476, 18.582], [10.397, 3.891, 11.649], [9.648, 8.487, 13.251], [0.939, 7.147, 12.967]]}, "structure_after_r2SCAN": {"cell_angstrom": [10.5, 10.5, 29.0], "elements": "O Si Si O Si Si O O O O O O O O Si Si O Si O O Si O Si O O O O O O O O O Si Si Si Si O Si O O O O O O O O O Si Si Si O O Si O Si Si Si O O Si O Si O O O O O O O O Si O O O O Hf O Hf Hf O O Hf O O Hf O O O O O O O O O Hf O O O O Hf Hf O Hf Hf Hf O O Hf O Hf O O Hf Hf Hf O Hf O Hf Hf O Hf O O O O O O O O O O O O Hf O O Hf O O Hf Hf O O O O O O Lu Lu O Lu Lu Lu O O Nb O O O Nb O O O Lu O", "tags": "0011110101001001111010101000011110000011100111111000010001011110000010012121122121112112222211121212122112222122222112121111111221211112222112121111111111111111111111", "positions_angstrom": [[3.792, 8.636, 7.64], [7.759, 6.128, 5.907], [9.76, 1.139, 9.424], [6.406, 8.932, 12.037], [10.409, 8.815, 8.856], [1.529, 10.226, 10.866], [2.529, 9.743, 5.711], [4.173, 4.952, 9.815], [0.84, 8.974, 7.514], [9.663, 7.397, 8.887], [9.82, 1.981, 8.042], [0.315, 0.647, 6.022], [0.851, 8.882, 10.194], [5.934, 2.507, 5.616], [5.158, 8.145, 8.381], [7.162, 10.301, 11.564], [8.003, 4.187, 11.936], [3.168, 1.17, 9.04], [6.644, 0.949, 12.606], [5.305, 6.587, 7.999], [6.636, 1.399, 14.152], [7.894, 6.068, 7.518], [4.24, 3.421, 10.405], [7.062, 10.428, 5.571], [5.743, 2.79, 10.02], [6.581, 5.103, 5.459], [7.075, 1.338, 7.768], [5.059, 8.904, 5.333], [7.426, 7.683, 5.498], [5.134, 8.152, 9.977], [4.291, 7.394, 12.402], [6.578, 0.297, 10.106], [8.166, 5.725, 11.328], [0.003, 4.905, 6.046], [1.467, 10.311, 6.795], [2.9, 5.617, 5.84], [6.392, 8.9, 7.638], [5.436, 4.038, 5.924], [4.17, 3.55, 11.991], [6.601, 6.308, 11.484], [8.802, 2.092, 10.353], [0.161, 3.307, 5.892], [8.515, 2.015, 5.72], [9.248, 6.573, 12.143], [1.552, 9.925, 12.449], [0.615, 0.98, 10.332], [2.996, 2.609, 9.768], [9.288, 3.048, 11.597], [6.086, 1.456, 9.077], [7.073, 1.446, 6.15], [10.377, 5.223, 7.644], [4.625, 1.343, 8.348], [3.629, 8.592, 6.004], [8.541, 5.292, 9.831], [6.535, 8.962, 5.999], [9.963, 1.967, 6.422], [4.356, 5.309, 8.264], [1.648, 8.989, 15.428], [9.2, 5.596, 5.324], [1.379, 10.559, 15.821], [3.004, 10.524, 10.2], [5.548, 7.697, 11.484], [9.406, 10.109, 8.932], [1.372, 5.433, 5.372], [4.016, 4.548, 5.253], [2.956, 5.472, 7.465], [5.168, 4.098, 7.539], [2.117, 0.875, 7.869], [7.866, 0.8, 15.015], [3.246, 7.139, 5.432], [9.157, 5.873, 8.497], [8.708, 9.932, 11.681], [4.811, 7.972, 23.383], [0.445, 6.798, 16.312], [1.314, 10.787, 23.338], [4.908, 8.207, 17.265], [4.883, 9.757, 19.73], [1.313, 4.167, 21.848], [4.814, 9.418, 21.861], [4.833, 7.126, 19.108], [6.565, 5.582, 21.366], [4.03, 1.647, 16.291], [3.937, 7.626, 15.58], [3.05, 8.462, 18.114], [4.812, 4.166, 21.85], [6.821, 4.181, 18.022], [10.069, 4.635, 14.557], [6.565, 10.832, 21.376], [1.312, 5.532, 23.323], [8.311, 10.786, 23.337], [8.315, 5.533, 23.323], [3.063, 5.58, 21.367], [8.178, 6.627, 19.072], [5.665, 6.22, 16.988], [3.099, 10.462, 19.013], [8.31, 2.728, 23.379], [6.588, 1.909, 18.992], [8.31, 7.973, 23.381], [1.461, 10.497, 17.488], [6.562, 6.828, 22.953], [3.976, 5.575, 15.674], [4.811, 2.726, 23.381], [1.313, 9.42, 21.863], [1.32, 3.1, 18.257], [6.668, 10.447, 19.011], [3.064, 3.052, 21.566], [10.063, 8.306, 21.571], [8.313, 9.419, 21.862], [10.062, 10.832, 21.381], [6.329, 5.756, 19.145], [6.562, 8.305, 21.57], [3.062, 10.833, 21.378], [10.062, 6.827, 22.953], [10.061, 1.585, 22.962], [3.062, 6.828, 22.953], [2.245, 5.234, 14.637], [9.907, 5.788, 19.311], [1.313, 2.728, 23.378], [10.007, 10.533, 19.136], [6.562, 1.581, 22.96], [10.33, 0.425, 15.511], [8.529, 9.718, 16.149], [5.265, 1.022, 14.9], [10.274, 2.042, 18.87], [1.47, 4.421, 19.751], [4.648, 3.578, 16.168], [9.831, 9.054, 17.66], [10.062, 3.053, 21.567], [4.817, 10.784, 23.335], [1.083, 6.933, 19.065], [4.814, 5.532, 23.323], [2.686, 5.273, 17.38], [10.361, 4.657, 17.713], [8.422, 0.755, 17.844], [3.085, 5.963, 19.298], [10.064, 5.58, 21.365], [6.561, 3.053, 21.567], [8.312, 4.168, 21.848], [3.063, 8.306, 21.571], [4.639, 4.649, 19.71], [1.148, 8.244, 17.466], [3.063, 1.583, 22.961], [8.314, 9.663, 19.81], [1.313, 7.973, 23.382], [6.825, 3.026, 14.184], [8.872, 8.586, 14.662], [8.614, 4.05, 19.748], [6.769, 9.162, 17.28], [5.915, 4.327, 12.704], [2.784, 8.395, 13.557], [1.284, 9.709, 19.751], [6.675, 4.385, 15.94], [0.634, 5.364, 12.79], [9.612, 2.335, 14.934], [8.391, 3.113, 16.509], [4.472, 10.487, 17.364], [8.144, 2.775, 18.347], [9.467, 2.206, 12.923], [2.483, 1.052, 15.228], [1.059, 3.074, 16.244], [0.782, 5.025, 15.93], [5.499, 5.413, 14.393], [2.968, 1.925, 18.32], [10.528, 4.024, 11.318], [9.904, 8.61, 12.828], [1.174, 7.319, 12.984]]}, "run_times": ["melt and quench of 2 cells with the learned potential PET-MAD, 64 runs (166 atoms): 3,004 to 6,030 s each on 4 vCPUs (AMD EPYC).", "r²SCAN relaxation, 127 runs (166 atoms): 113 to 1,209 s each on 16 vCPUs (AMD EPYC, Intel Xeon).", "HSE06 single point, 4 runs (166 atoms): 428 to 587 s each on 16 vCPUs (AMD EPYC)."]}